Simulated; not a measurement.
{"formula": "KCoTaSe3", "space_group": "P2_1/m", "property": "magnetic ground state among collinear orders", "method": {"name": "r²SCAN", "program": "dft", "known_error": "On metals of V to Ni other than oxides and halides in our tests, it told rightly whether a magnet has a net moment or is an antiferromagnet in 82 of 96, made strong magnets' net moments 14% too large on average, and gave moments to 13 of 22 that have no magnetic order. Its competing phases and elements may have used any of our builds. Put on one zero, their energies agreed within 0.13 meV per atom in nine of ten, but about one magnetic run in fifty ended in another state."}, "notes": ["The moments are spins alone, and a site's is that within a sphere whose radius is about 0.4 of its atom's shortest bond.", "A label such as Se3 counts that element's sites, in the structure's order.", "The values with spin–orbit coupling rest on a further run, with no atom moved and the spins started along c. All the others leave it out.", "Plain r²SCAN's moments in the antiferromagnetic metals that we tested were about right where the measured ones are large, but 1 to 2 μB too high where those are about 2 μB or less. Plain r²SCAN also gives moments, small or large, to many metals that have no magnetic order.", "r²SCAN puts the magnetic metals Cr, Fe and Co too low in energy beside many of their compounds, so this crystal's energy above the hull may be too high."], "caution": "Some of these results are doubtful; see the notes after them.", "structure": {"cell": {"a": 8.592, "b": 3.661, "c": 9.703, "beta": 115.23}, "sites": [["K", "2e", 0.2505, 0.25, 0.2661], ["Co", "2e", 0.0862, 0.25, 0.6079], ["Ta", "2e", 0.707, 0.25, 0.1785], ["Se", "2e", 0.1006, 0.25, 0.8575], ["Se", "2e", 0.5372, 0.25, 0.8679], ["Se", "2e", 0.7722, 0.25, 0.4568]], "relaxed_in": "r²SCAN", "starting_structure": "a calculated one from the Alexandria database"}, "values": {"magnetic_order": "antiferromagnetic", "kind_of_order_is_decided_in_this_method": false, "net_moment_μB_per_formula_unit": 0.0, "site_moments_μB": {"Co": [1.58, -1.58], "Ta": [0.32, -0.32], "Se3": [0.06, -0.06]}, "with_spin_orbit": {"sizes_of_spin_moments_μB": {"Co": 1.58, "Ta": 0.31}}, "without_it_on_the_same_k_points": {"sizes_of_spin_moments_μB": {"Co": 1.58, "Ta": 0.32}}, "list_of_orders": [{"order": "the ground state's order (spins opposed in none of the Co–Co pairs at 2.70 Å, all at 8.10 Å and all at 8.43 Å)", "energy_meV_per_magnetic_atom": -1.8}, {"order": "spins opposed in none of the Co–Co pairs at 2.70 Å, none at 8.10 Å and all at 8.43 Å", "energy_meV_per_magnetic_atom": -0.4}, {"order": "spins opposed in none of the Co–Co pairs at 2.70 Å, all at 8.10 Å and none at 8.43 Å", "energy_meV_per_magnetic_atom": -0.1}, {"order": "parallel spins on Co with Ta opposed", "energy_meV_per_magnetic_atom": 0}, {"order": "spins opposed in all of the Co–Co pairs at 2.70 Å, all at 8.10 Å and all at 8.43 Å", "energy_meV_per_magnetic_atom": 103}]}, "ground_state": {"method": "r²SCAN", "program": "dft", "energy_above_hull_meV_per_atom": 24}, "notes_on_the_results": {"notes": ["By their coarse meshes of k-points, the list's energies can be several meV off.", "The magnetic order is undecided, since the lowest states are too close to rank with confidence. One of them has a net moment of 1.1 μB per formula unit, and the values are for another. Spins are parallel out to 7.32 Å, and opposed in all of the Co–Co pairs at 8.10 Å and in all at 8.43 Å. The spins form (100) layers 1.3 to 6.4 Å apart, two up and two down.", "No state is clearly lower than this one, of those found from 17 collinear starts. The list's distances and energies, per Co, are from rougher runs with fewer k-points, on the structure relaxed from parallel spins. With the full k-points, and relaxed only where that promised a gain, this state lies 1.0 meV per Co below the state whose large Co spins are parallel. Relaxing this order promised next to no gain, so its structure is the one to which the parallel start relaxed. The list leaves out further states, from +16.2 up.", "The ground state's bands, in r²SCAN, touch or overlap only slightly, and that functional can close a real gap."]}}